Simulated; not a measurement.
{"formula": "PdSe", "space_group": "P4_2/mbc", "property": "each d shell's own U and V, and the gap and moments with them", "method": {"name": "linear response for U and V, starting from the crystal as relaxed in r²SCAN", "program": "dft", "settings": {"element": "Pd"}, "run_in": "PBEsol+U+V", "as_run": ["The DFT code calculated U and V by linear response in PBEsol, without spin and with no atom moved, and repeated that until they were self-consistent."], "by_quantity": ["band gap: PBEsol with its own U and V"], "in_general": "U, the repulsion within a d shell, and V, that with the ligands' p shells, come from their occupations' response to shifted levels, self-consistently in PBEsol, on the ground state's structure and magnetic order. A U belongs to its functional and orbitals, here the 2+ ions'. Gaps missed measured ones by 0.7 eV on average. A 3d oxide's valence top can be falsely O p, as in LiCoO₂. The DFT code calculates the states, their responses and each U and V. Our own scripts take means, gaps and orbitals' shares from its outputs, and the middle of any V that it gives only as a range.", "caveats": ["U and V are calculated, but the orbitals on which they act were chosen here partly for giving gaps nearer to some measured ones, perhaps including this crystal's."]}, "notes": ["The DFT code calculated U and V by linear response in PBEsol, without spin and with no atom moved, and repeated that until they were self-consistent."], "values": {"mean_U_by_linear_response_in_eV": 7.66, "mean_V_to_the_ligands_by_linear_response_in_eV": 0.59, "band_gap_by_PBEsol+U+V_in_eV": 0.54, "largest_moment_of_an_atom_by_PBEsol+U+V_in_μB": 0, "d_share_of_the_valence-band_top_by_PBEsol+U+V_in_%": 8}, "structure": {"cell": {"a": 11.688, "c": 7.057}, "sites": [["Pd", "8g", 0.1128, 0.6128, 0.25], ["Pd", "8h", 0.0448, 0.1303, 0], ["Pd", "8h", 0.2314, 0.3578, 0], ["Se", "8g", 0.4036, 0.9036, 0.25], ["Se", "16i", 0.1103, 0.823, 0.2245]], "relaxed_in": "r²SCAN", "starting_structure": "a measured one from the Crystallography Open Database"}, "notes_on_the_results": {"notes": ["U: Pd1 7.67, Pd2 7.67 and Pd3 7.63 eV. V: Pd–Se 0.61 eV at 2.43 Å and 0.67 eV at 2.49 Å, with 0.50 to 0.62 eV at lengths between.", "Raising the d levels of one Pd atom drives electrons out of its shell at 0.195 per eV with the potential held, and at 0.0808 once the other electrons have responded, on average over the Pd atoms. U is roughly the difference of those two rates' reciprocals.", "Occupations of the natural d orbitals, out of 1: Pd1, 9.03 electrons, 0.97 × 4, 0.64 of each spin; Pd2, 9.05 electrons, 0.97 × 4, 0.65 of each spin; Pd3, 9.04 electrons, 0.97 × 4, 0.65 of each spin.", "Band gap: U and V give 0.54 eV, the same U alone gives 0.42 eV, and plain PBEsol gives 0.15 eV.", "Within 0.3 eV of the k-mesh's band edges, the valence band is 88% Se p and 8% Pd d, and the conduction band 46% Pd d, 38% Se p and 16% other orbitals. Here d is counted on the 2+ ions' orbitals, and the other orbitals are all the rest, such as s bands and the other cations' empty shells."]}, "run_times": {"this_calculation": ["PBEsol+U+V self-consistent Hubbard parameters by DFPT with ground states and bands (48 atoms, 2 k-points, 2-point q-mesh): 20 min on 60 vCPUs (AMD EPYC)."]}}